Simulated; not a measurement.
{"formula": "Ti6FeIr", "space_group": "I4/mmm", "property": "Bader charges", "method": {"name": "r²SCAN, with Bader's analysis of the density", "program": "our DFT code", "known_error": "In our tests on over 100 crystals, our DFT code's and VASP's mean charges of an element differed by 0.01 e in the median, and by about 0.3 e at most, in perchlorates, where our DFT code's match a calculation with all the electrons."}, "notes": ["Sites are numbered by element in the order of the structure's list, and are given only where an element's atoms differ by 0.05 e or more.", "A Bader charge is not an oxidation state: in a salt it's usually smaller, and in an alloy it also counts how the atoms share the space.", "Our own script averages the atoms' charges, and gives any maximum of the density on a bond between two like atoms of a non-metal or metalloid to those atoms.", "Electrons between the atoms, as in an electride, count as an atom's unless the density has a maximum there.", "The values leave out spin–orbit coupling.", "The remaining notes are on the crystal's structure and ground state.", "r²SCAN puts the magnetic metals Cr, Fe and Co too low in energy beside many of their compounds, so one that has been made can seem unstable, most of all where that element is among its competing phases.", "r²SCAN can give a metal moments that are too large, or that the real one lacks, and can choose the wrong order."], "caution": "The crystal's structure or ground state is in some doubt; see the notes after the results.", "values": {"mean_charges_e": {"Ti": 0.57, "Fe": -1.01, "Ir": -2.42}, "charges_of_unlike_sites_e": {"Ti1": 0.02, "Ti2": 0.85}, "mean_basin_volumes_Å3": {"Ti": 13.9, "Fe": 16.8, "Ir": 24.8}}, "structure": {"cell": {"a": 4.33, "c": 13.361}, "sites": [["Ti", "4e", 0, 0, 0.2482], ["Ti", "8g", 0, 0.5, 0.1129], ["Fe", "2a", 0, 0, 0], ["Ir", "2b", 0, 0, 0.5]], "relaxed_in": "r²SCAN", "starting_structure": "a calculated one from the Alexandria database"}, "ground_state": {"method": "r²SCAN", "program": "our DFT code", "energy_above_hull_meV_per_atom": 61, "magnetic_order": "antiferromagnetic"}, "notes_on_the_results": {"notes": ["The remaining notes are on the crystal's structure and ground state.", "In its magnetic order, a distortion shifts atoms by up to 0.02 Å, which is averaged out in the structure that is given."]}, "run_times": {"this_property": ["Our DFT code, r²SCAN single point with Bader charges (32 atoms, 200 k-points, spin-polarised): 3.2 min on 16 vCPUs (AMD EPYC)."]}}